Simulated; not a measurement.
{"film": "silicon-rich hydrogenated amorphous silicon nitride (SiN:H) with 13% H", "gas": "H₂", "bond": "Si–H", "reaction": "Si–H + H₂ → Si–H + H₂, an exchange, whose energy is zero unless the film ends in another form", "method": "Plane-wave PAW DFT in VASP 6.6.1, at Γ, in fixed periodic cells with one molecule and no spin. The learned potential PET-MAD, with D3(BJ), proposed paths from each bond's roomiest sides, chose the bonds that DFT repeats, and chose the optimiser's steps. r²SCAN+rVV10 converged every minimum and saddle on its own forces at 400 eV, and relaxed down both sides of each saddle. Vibrations, and the energies that an outcome or a doubt quotes, are also at those settings. The other energies are single points at those structures, at 600 eV and with harder PAW datasets for most non-metals, in r²SCAN+rVV10, r²SCAN, rev-vdW-DF2 and PBE0-D3(BJ), of which the last three may prefer other structures. The top and the products were also tried as a triplet and with opposed spins, in r²SCAN+rVV10.", "cells": "The film is modelled by 5 periodic cells, with no surface, which were chosen from 12 for a low energy and a wide gap. Each was built from chosen groups, with no dangling bond, by Wooten, Winer and Weaire's bond switching on our own rough springs, at a chosen 2.6 g/cm³, so its chemistry is assumed, and a deposited film has more defects. The learned potential PET-MAD-S 1.6 then relaxed each, with or without a brief anneal, and kept whichever of 50 or more local disturbances lowered it, and r²SCAN+rVV10 relaxed it to zero stress. This record uses 3 of them, with their atoms relaxed again in VASP.", "atoms_in_a_cell": {"Si": 52, "N": 56, "H": 16}, "check_against_measurements": "These reactions missed our check against the literature, which is thin, and covers only H₂O and H₂ at Si–O, Ge–O, Si–Si and Si–N. With zero-point energies, r²SCAN+rVV10's lowest energies of reaction were 0.5 to 1.6 eV under four measured enthalpies, in silica, a sodium silicate and amorphous silicon, with one sign right. That mean error of 1.1 eV, or 530% of their size, misses both our first mark of 35% and the looser 0.3 eV that replaced it. Looking afterwards, we found each measured value between our lowest and typical ones, so these quickly made cells' most strained bonds are probably weaker than those that such measurements see. Only two of three measured orders were right, as H₂ came out harder to free from silicon than from its nitride. Two barriers met their mark of 25% on average, which says little: H₂'s release from silicon was 36% too high, and SiO₂'s typical barrier for H₂O matched a value that a model only extrapolates from the growth of cracks.", "known_errors": "In 14 such reactions of small molecules, all four functionals put the top too low against CCSD(T), by 0.16 to 0.23 eV on average (12 to 18%). So their agreement doesn't bound the error, and a rate may be 10³ to 10⁴ times too high at 25 °C, though tunnelling would raise the true one. Their energies of reaction were 0.03 to 0.05 eV off (4 to 8%). At 26 bonds in films, none of them a sulphide or selenide, our second DFT code agreed in r²SCAN+rVV10 to about 0.01 eV (1 to 2%). So did a 2×2×2 mesh, but for In₂O₃ and silicon's Si–Si, where it was 0.05 to 0.08 eV higher (3 to 13%). The search can miss the molecule's lowest pose near a bond, which leaves a barrier too low. The rest is by the learned potential. In a cell twice as wide, tops moved by 0.05 eV on average (3%) and products by 0.08 eV (13%), mostly down. The choice of random bonds leaves a typical value unsure by about 0.2 eV (11% of a top, and 27% of an energy of reaction), and a lowest value depends on these cells' few most strained bonds. In eight cases of silicon's compounds with no metal, a search with twice the effort moved no lowest or median top or energy of reaction by over 0.07 eV (7% of their mean size).", "definitions": "The molecule H–Y splits across one of the film's bonds M–X, to give M–Y and X–H. Here M is Si, X is H, and Y is the molecule's other H. Energies over the free gas include the strain of making room in a cell of fixed volume, which a surface would spare, and which can outweigh the bonds' own energies in a dense film or for a large molecule. The molecule reacts alone, inside the film. A second molecule, a surface, a charge or a radical can lower the barrier greatly. Other reactions, as where H goes to an atom that isn't bonded to M, weren't searched, and may be easier or end lower. These products too may lie lower once they have moved further apart. The top is the path's highest saddle, and the barrier counts from the lowest minimum found before it, which is usually the intact molecule near the bond or bound to M. Its way through the film to that minimum isn't included, and may be the slower step. The potential also proposed other forms of the molecule and of the products near the path's two ends, and the ways between those and the path weren't followed. The energy of reaction is that of the products' lowest form found, with the molecule that leaves taken to the gas. Where the film relaxed lower once the gas was taken away, energies count from that. Rates are for one bond, by harmonic transition-state theory, with no tunnelling or back reaction. Only the molecule, M, X and X's own H vibrate, none more softly than 60 cm⁻¹. A prefactor goes with the barrier as given, and so holds the zero-point term. The rate at 1 bar is the rate once there times the chance that a molecule is there, in equilibrium with an ideal gas, and free energies have each gas at 1 bar. The film needn't last at these temperatures.", "search": "The cells have 36 such bonds. The potential searched 24 at random, and 12 more whose tops or products were their cell's lowest in a quicker look at the rest. At the random ones it found a saddle at 23 and no path at 1. Those counts aren't DFT's.", "summary_eV": {"the lowest top over the free gas": {"r²SCAN+rVV10": 1.8, "r²SCAN": 1.91, "rev-vdW-DF2": 1.83, "PBE0-D3(BJ)": 1.77}, "the barrier at the bond with the lowest top": {"r²SCAN+rVV10": 1.9, "r²SCAN": 1.91, "rev-vdW-DF2": 1.95, "PBE0-D3(BJ)": 1.92}, "the lowest energy of reaction": {"r²SCAN+rVV10": 0.0, "r²SCAN": 0.0, "rev-vdW-DF2": 0.0, "PBE0-D3(BJ)": 0.0, "note": "This is an exchange, so its energy is only that of the film's ending in another form."}, "a typical top over the free gas": {"r²SCAN+rVV10": 2.53, "r²SCAN": 2.65, "rev-vdW-DF2": 2.55, "PBE0-D3(BJ)": 2.47, "note": "It's over 3 bonds."}, "a typical barrier": {"r²SCAN+rVV10": 2.41, "r²SCAN": 2.41, "rev-vdW-DF2": 2.39, "PBE0-D3(BJ)": 2.44, "note": "It's over 3 bonds."}, "a typical energy of reaction": {"r²SCAN+rVV10": 0.0, "r²SCAN": 0.0, "rev-vdW-DF2": 0.0, "PBE0-D3(BJ)": 0.0, "note": "It's over 3 bonds. This is an exchange, so its energy is only that of the film's ending in another form."}}, "methods_agree_on": {"the order of the bonds' tops": true, "the order of their energies of reaction": true}, "bonds": [{"cell": 1, "atoms_M_and_X": [20, 120], "chosen_for": "being typical", "outcome": "The path has one saddle.", "over_the_free_gas_and_the_bare_film_eV": {"before the top": {"r²SCAN+rVV10": 0.05, "r²SCAN": 0.16, "rev-vdW-DF2": 0.1, "PBE0-D3(BJ)": -0.04}, "top": {"r²SCAN+rVV10": 2.66, "r²SCAN": 2.78, "rev-vdW-DF2": 2.68, "PBE0-D3(BJ)": 2.6}, "products": {"r²SCAN+rVV10": 0.0, "r²SCAN": 0.0, "rev-vdW-DF2": 0.0, "PBE0-D3(BJ)": 0.0}}, "barrier_eV": {"r²SCAN+rVV10": 2.61, "r²SCAN": 2.62, "rev-vdW-DF2": 2.58, "PBE0-D3(BJ)": 2.63}, "r²SCAN+rVV10": {"zero-point_energies_to_add_eV": {"before the top": 0.1, "top": 0.11, "products": 0.0}, "top's_imaginary_wavenumber_with_the_rest_of_the_film_held_per_cm": 790, "bare_film": {"M's_neighbours_Å": "H 1.46, N 1.73, N 1.80, Si 2.37", "X's_neighbours_Å": "Si 1.46", "distances_Å": {"M–X": 1.46}, "Bader_charges": {"M": 2.29, "X": -0.67}, "gap_at_Γ_eV": {"r²SCAN+rVV10": 2.51, "PBE0-D3(BJ)": 3.99}}, "before the top": {"distances_Å": {"M–X": 1.46, "M–Y": 3.24, "Y–H": 0.75, "X–H": 2.98}, "Bader_charges": {"M": 2.34, "X": -0.67, "Y": -0.02, "H": 0.0}, "Y's_neighbours_Å": "H 0.75", "gap_at_Γ_eV": {"r²SCAN+rVV10": 2.55, "PBE0-D3(BJ)": 4.03}}, "top": {"distances_Å": {"M–X": 1.68, "M–Y": 1.7, "Y–H": 1.32, "X–H": 0.9}, "Bader_charges": {"M": 2.49, "X": -0.26, "Y": -0.56, "H": 0.05}, "other_bonds_changed": {"made": {"Si(M)–H(H)": 1}}, "gap_at_Γ_eV": {"r²SCAN+rVV10": 2.5, "PBE0-D3(BJ)": 3.98}}, "products": {"distances_Å": {"M–Y": 1.46}, "Bader_charges": {"M": 2.31, "Y": -0.67}, "Y's_neighbours_Å": "Si 1.46", "gap_at_Γ_eV": {"r²SCAN+rVV10": 2.51, "PBE0-D3(BJ)": 4.0}}, "atoms_about_M_at_the_top_Å": "Si(M) 0.00 0.00 0.00; H(H) -1.23 -0.12 1.05; H(X) -0.52 -0.01 1.59; H(Y) -1.68 -0.20 -0.18; N -0.24 1.66 -0.33; N 0.10 -1.61 -0.76; Si 2.25 0.60 0.95; N 1.54 0.45 -2.08; Si 0.91 1.96 -1.54; Si -0.16 -2.76 0.47; H -2.02 -1.41 -1.72; N 1.04 -2.38 1.66; H -3.09 0.04 0.87; N -1.46 -2.41 1.57; Si -0.20 -2.10 2.80; N -0.04 -0.55 3.52; N -1.84 -1.97 -2.57; N -3.42 0.44 1.76; Si 1.55 0.20 3.69; H -2.02 0.98 3.77; H -4.26 -0.78 -0.83", "rates": {"25 °C": {"log10_prefactor_per_s": 12.2, "log10_rate_once_there_per_s": -32.0, "log10_rate_at_1_bar_per_s": -39.2, "its_range_over_the_methods": [-41.3, -38.2], "free_energy_of_reaction_eV": 0.0}, "400 °C": {"log10_prefactor_per_s": 11.8, "log10_rate_once_there_per_s": -7.7, "log10_rate_at_1_bar_per_s": -13.8, "its_range_over_the_methods": [-14.7, -13.3], "free_energy_of_reaction_eV": 0.0}, "900 °C": {"log10_prefactor_per_s": 11.6, "log10_rate_once_there_per_s": 0.4, "log10_rate_at_1_bar_per_s": -5.1, "its_range_over_the_methods": [-5.7, -4.9], "free_energy_of_reaction_eV": 0.0}}}}, {"cell": 1, "atoms_M_and_X": [28, 116], "chosen_for": "low products", "outcome": "The path has one saddle.", "over_the_free_gas_and_the_bare_film_eV": {"before the top": {"r²SCAN+rVV10": -0.02, "r²SCAN": 0.09, "rev-vdW-DF2": -0.02, "PBE0-D3(BJ)": -0.06}, "top": {"r²SCAN+rVV10": 2.49, "r²SCAN": 2.6, "rev-vdW-DF2": 2.51, "PBE0-D3(BJ)": 2.45}, "products": {"r²SCAN+rVV10": 0.0, "r²SCAN": 0.0, "rev-vdW-DF2": 0.0, "PBE0-D3(BJ)": 0.0}}, "barrier_eV": {"r²SCAN+rVV10": 2.51, "r²SCAN": 2.51, "rev-vdW-DF2": 2.52, "PBE0-D3(BJ)": 2.51}, "r²SCAN+rVV10": {"zero-point_energies_to_add_eV": {"before the top": 0.09, "top": 0.09, "products": 0.0}, "top's_imaginary_wavenumber_with_the_rest_of_the_film_held_per_cm": 1275, "bare_film": {"M's_neighbours_Å": "H 1.48, H 1.49, N 1.69, N 1.72", "X's_neighbours_Å": "Si 1.48", "distances_Å": {"M–X": 1.48}, "Bader_charges": {"M": 2.9, "X": -0.68}, "gap_at_Γ_eV": {"r²SCAN+rVV10": 2.51, "PBE0-D3(BJ)": 3.99}}, "before the top": {"distances_Å": {"M–X": 1.48, "M–Y": 3.33, "Y–H": 0.75, "X–H": 2.22}, "Bader_charges": {"M": 2.9, "X": -0.68, "Y": -0.01, "H": 0.0}, "Y's_neighbours_Å": "H 0.75", "gap_at_Γ_eV": {"r²SCAN+rVV10": 2.48, "PBE0-D3(BJ)": 3.97}}, "top": {"distances_Å": {"M–X": 1.75, "M–Y": 1.79, "Y–H": 1.02, "X–H": 1.07}, "Bader_charges": {"M": 2.96, "X": -0.44, "Y": -0.39, "H": 0.06}, "other_bonds_changed": {"made": {"Si(M)–H(H)": 1}}, "gap_at_Γ_eV": {"r²SCAN+rVV10": 2.46, "PBE0-D3(BJ)": 3.93}}, "products": {"distances_Å": {"M–Y": 1.48}, "Bader_charges": {"M": 2.9, "Y": -0.68}, "Y's_neighbours_Å": "Si 1.48", "gap_at_Γ_eV": {"r²SCAN+rVV10": 2.51, "PBE0-D3(BJ)": 3.99}}, "atoms_about_M_at_the_top_Å": "Si(M) 0.00 0.00 0.00; H 0.43 1.37 0.36; H(H) 1.09 -1.16 0.47; N 0.02 -0.15 -1.68; N -1.60 -0.22 0.57; H(X) 0.17 -1.71 0.36; H(Y) 1.68 -0.34 0.50; Si -1.38 -0.60 2.25; N 0.14 0.15 2.74; H 2.66 0.92 -0.71; Si 1.44 0.44 -2.50; N 2.88 0.39 -1.56; H 1.44 -2.03 2.22; Si 1.61 -0.78 2.97; H -1.26 -2.05 2.52; H -1.04 -3.39 1.19; N 3.19 -0.10 2.70; Si 4.45 -0.41 1.56", "rates": {"25 °C": {"log10_prefactor_per_s": 12.2, "log10_rate_once_there_per_s": -30.3, "log10_rate_at_1_bar_per_s": -36.0, "its_range_over_the_methods": [-37.9, -35.4], "free_energy_of_reaction_eV": 0.0}, "400 °C": {"log10_prefactor_per_s": 11.7, "log10_rate_once_there_per_s": -7.1, "log10_rate_at_1_bar_per_s": -12.3, "its_range_over_the_methods": [-13.2, -12.1], "free_energy_of_reaction_eV": 0.0}, "900 °C": {"log10_prefactor_per_s": 11.5, "log10_rate_once_there_per_s": 0.7, "log10_rate_at_1_bar_per_s": -4.3, "its_range_over_the_methods": [-4.8, -4.1], "free_energy_of_reaction_eV": 0.0}}}}, {"cell": 2, "atoms_M_and_X": [9, 113], "chosen_for": "a low top", "outcome": "The path has one saddle.", "over_the_free_gas_and_the_bare_film_eV": {"before the top": {"r²SCAN+rVV10": 1.39, "r²SCAN": 1.49, "rev-vdW-DF2": 1.37, "PBE0-D3(BJ)": 1.2}, "top": {"r²SCAN+rVV10": 2.33, "r²SCAN": 2.45, "rev-vdW-DF2": 2.25, "PBE0-D3(BJ)": 2.23}, "products": {"r²SCAN+rVV10": 0.0, "r²SCAN": 0.0, "rev-vdW-DF2": 0.0, "PBE0-D3(BJ)": 0.0}}, "barrier_eV": {"r²SCAN+rVV10": 0.94, "r²SCAN": 0.96, "rev-vdW-DF2": 0.88, "PBE0-D3(BJ)": 1.03}, "r²SCAN+rVV10": {"zero-point_energies_to_add_eV": {"before the top": 0.18, "top": 0.07, "products": 0.0}, "top's_imaginary_wavenumber_with_the_rest_of_the_film_held_per_cm": 504, "bare_film": {"M's_neighbours_Å": "H 1.50, N 1.75, Si 2.36, Si 2.39", "X's_neighbours_Å": "Si 1.50", "distances_Å": {"M–X": 1.5}, "Bader_charges": {"M": 1.41, "X": -0.65}, "gap_at_Γ_eV": {"r²SCAN+rVV10": 2.65, "PBE0-D3(BJ)": 4.09}}, "before the top": {"distances_Å": {"M–X": 1.5, "M–Y": 2.35, "Y–H": 0.76, "X–H": 1.72}, "Bader_charges": {"M": 1.36, "X": -0.65, "Y": -0.04, "H": -0.01}, "Y's_neighbours_Å": "H 0.76", "gap_at_Γ_eV": {"r²SCAN+rVV10": 2.77, "PBE0-D3(BJ)": 4.22}}, "top": {"distances_Å": {"M–X": 1.82, "M–Y": 2.71, "Y–H": 1.36, "X–H": 0.84}, "Bader_charges": {"M": 0.81, "X": -0.24, "Y": -0.61, "H": 0.14}, "gap_at_Γ_eV": {"r²SCAN+rVV10": 2.13, "PBE0-D3(BJ)": 3.52}}, "products": {"distances_Å": {"M–Y": 1.5}, "Bader_charges": {"M": 1.44, "Y": -0.65}, "Y's_neighbours_Å": "Si 1.50", "gap_at_Γ_eV": {"r²SCAN+rVV10": 2.65, "PBE0-D3(BJ)": 4.09}}, "atoms_about_M_at_the_top_Å": "Si(M) 0.00 0.00 0.00; N 1.46 0.87 -0.23; H(X) -0.98 0.94 -1.21; H(H) -1.44 0.23 -1.32; Si -1.67 0.44 1.66; Si -0.49 -2.34 -0.31; H(Y) -2.29 -0.82 -1.19; N -1.09 -2.41 1.35; H -0.72 -0.99 -2.91; N -3.07 -0.47 1.17; Si -1.67 -2.02 -2.40; N -1.80 3.34 -0.02; H -3.52 0.84 -1.35; H -2.54 3.15 -0.69; H 0.18 2.39 -3.52; Si -3.98 -0.52 -1.78; N -3.29 -1.53 -3.05; N -4.91 -1.31 -0.46", "rates": {"25 °C": {"log10_prefactor_per_s": 14.5, "log10_rate_once_there_per_s": -1.4, "log10_rate_at_1_bar_per_s": -33.0, "its_range_over_the_methods": [-35.0, -31.3], "free_energy_of_reaction_eV": 0.0}, "400 °C": {"log10_prefactor_per_s": 13.6, "log10_rate_once_there_per_s": 6.6, "log10_rate_at_1_bar_per_s": -10.9, "its_range_over_the_methods": [-11.8, -10.1], "free_energy_of_reaction_eV": 0.0}, "900 °C": {"log10_prefactor_per_s": 13.3, "log10_rate_once_there_per_s": 9.3, "log10_rate_at_1_bar_per_s": -3.3, "its_range_over_the_methods": [-3.8, -2.9], "free_energy_of_reaction_eV": 0.0}}}, "doubts": ["Some of these results are doubtful; see the notes after them."], "notes_on_the_results": {"doubts": ["The path's stretches weren't all joined by saddles' own descents, so it may have a further hump."]}}, {"cell": 2, "atoms_M_and_X": [21, 116], "chosen_for": "being typical", "outcome": "The path has one saddle.", "over_the_free_gas_and_the_bare_film_eV": {"before the top": {"r²SCAN+rVV10": -0.1, "r²SCAN": 0.02, "rev-vdW-DF2": -0.09, "PBE0-D3(BJ)": -0.15}, "top": {"r²SCAN+rVV10": 2.42, "r²SCAN": 2.54, "rev-vdW-DF2": 2.41, "PBE0-D3(BJ)": 2.38}, "products": {"r²SCAN+rVV10": 0.0, "r²SCAN": 0.0, "rev-vdW-DF2": 0.0, "PBE0-D3(BJ)": 0.0}}, "barrier_eV": {"r²SCAN+rVV10": 2.52, "r²SCAN": 2.52, "rev-vdW-DF2": 2.5, "PBE0-D3(BJ)": 2.53}, "r²SCAN+rVV10": {"zero-point_energies_to_add_eV": {"before the top": 0.09, "top": 0.11, "products": 0.0}, "top's_imaginary_wavenumber_with_the_rest_of_the_film_held_per_cm": 1324, "bare_film": {"M's_neighbours_Å": "H 1.48, N 1.72, N 1.74, N 1.80", "X's_neighbours_Å": "Si 1.48", "distances_Å": {"M–X": 1.48}, "Bader_charges": {"M": 2.99, "X": -0.67}, "gap_at_Γ_eV": {"r²SCAN+rVV10": 2.65, "PBE0-D3(BJ)": 4.09}}, "before the top": {"distances_Å": {"M–X": 1.48, "M–Y": 3.94, "Y–H": 0.75, "X–H": 2.55}, "Bader_charges": {"M": 2.99, "X": -0.67, "Y": 0.01, "H": -0.02}, "Y's_neighbours_Å": "H 0.75", "gap_at_Γ_eV": {"r²SCAN+rVV10": 2.64, "PBE0-D3(BJ)": 4.08}}, "top": {"distances_Å": {"M–X": 1.75, "M–Y": 1.68, "Y–H": 1.08, "X–H": 1.03}, "Bader_charges": {"M": 3.05, "X": -0.41, "Y": -0.46, "H": 0.09}, "other_bonds_changed": {"made": {"Si(M)–H(H)": 1}}, "gap_at_Γ_eV": {"r²SCAN+rVV10": 2.64, "PBE0-D3(BJ)": 4.08}}, "products": {"distances_Å": {"M–Y": 1.48}, "Bader_charges": {"M": 2.99, "Y": -0.67}, "Y's_neighbours_Å": "Si 1.48", "gap_at_Γ_eV": {"r²SCAN+rVV10": 2.65, "PBE0-D3(BJ)": 4.09}}, "atoms_about_M_at_the_top_Å": "Si(M) 0.00 0.00 0.00; H(H) -0.76 0.48 1.35; H(Y) -1.48 -0.08 0.78; N -0.45 1.28 -1.07; N 1.73 0.10 -0.14; H(X) 0.16 0.93 1.47; N -0.22 -1.76 -0.37; H 1.34 -0.47 2.19; Si -1.77 1.06 -2.08; N -2.50 -0.40 -1.49; Si -1.71 -1.96 -1.40; Si 2.50 1.55 0.36; N 1.37 2.81 0.14; H -0.93 2.56 2.50; H -1.57 -1.48 3.41", "rates": {"25 °C": {"log10_prefactor_per_s": 11.8, "log10_rate_once_there_per_s": -30.8, "log10_rate_at_1_bar_per_s": -35.2, "its_range_over_the_methods": [-37.3, -34.6], "free_energy_of_reaction_eV": 0.0}, "400 °C": {"log10_prefactor_per_s": 11.6, "log10_rate_once_there_per_s": -7.3, "log10_rate_at_1_bar_per_s": -12.0, "its_range_over_the_methods": [-12.9, -11.7], "free_energy_of_reaction_eV": 0.0}, "900 °C": {"log10_prefactor_per_s": 11.4, "log10_rate_once_there_per_s": 0.6, "log10_rate_at_1_bar_per_s": -4.1, "its_range_over_the_methods": [-4.6, -4.0], "free_energy_of_reaction_eV": 0.0}}}}, {"cell": 3, "atoms_M_and_X": [20, 116], "chosen_for": "being typical", "outcome": "The path has one saddle.", "over_the_free_gas_and_the_bare_film_eV": {"before the top": {"r²SCAN+rVV10": 0.42, "r²SCAN": 0.52, "rev-vdW-DF2": 0.46, "PBE0-D3(BJ)": 0.28}, "top": {"r²SCAN+rVV10": 2.52, "r²SCAN": 2.62, "rev-vdW-DF2": 2.56, "PBE0-D3(BJ)": 2.43}, "products": {"r²SCAN+rVV10": 0.0, "r²SCAN": 0.0, "rev-vdW-DF2": 0.0, "PBE0-D3(BJ)": 0.0}}, "barrier_eV": {"r²SCAN+rVV10": 2.1, "r²SCAN": 2.09, "rev-vdW-DF2": 2.1, "PBE0-D3(BJ)": 2.16}, "r²SCAN+rVV10": {"zero-point_energies_to_add_eV": {"before the top": 0.15, "top": 0.1, "products": 0.0}, "top's_imaginary_wavenumber_with_the_rest_of_the_film_held_per_cm": 1307, "bare_film": {"M's_neighbours_Å": "H 1.49, N 1.73, Si 2.34, Si 2.36", "X's_neighbours_Å": "Si 1.49", "distances_Å": {"M–X": 1.49}, "Bader_charges": {"M": 1.41, "X": -0.66}, "gap_at_Γ_eV": {"r²SCAN+rVV10": 2.65, "PBE0-D3(BJ)": 4.08}}, "before the top": {"distances_Å": {"M–X": 1.49, "M–Y": 3.27, "Y–H": 0.75, "X–H": 3.49}, "Bader_charges": {"M": 1.42, "X": -0.66, "Y": 0.0, "H": -0.03}, "Y's_neighbours_Å": "H 0.75", "gap_at_Γ_eV": {"r²SCAN+rVV10": 2.65, "PBE0-D3(BJ)": 4.07}}, "top": {"distances_Å": {"M–X": 1.8, "M–Y": 1.6, "Y–H": 1.11, "X–H": 1.01}, "Bader_charges": {"M": 1.52, "X": -0.38, "Y": -0.5, "H": 0.08}, "other_bonds_changed": {"made": {"Si(M)–H(H)": 1}}, "gap_at_Γ_eV": {"r²SCAN+rVV10": 2.59, "PBE0-D3(BJ)": 4.02}}, "products": {"distances_Å": {"M–Y": 1.49}, "Bader_charges": {"M": 1.42, "Y": -0.66}, "Y's_neighbours_Å": "Si 1.49", "gap_at_Γ_eV": {"r²SCAN+rVV10": 2.65, "PBE0-D3(BJ)": 4.08}}, "atoms_about_M_at_the_top_Å": "Si(M) 0.00 0.00 0.00; H(Y) 0.00 -0.17 1.59; H(H) 1.03 0.05 1.25; N 0.50 0.28 -1.65; H(X) 1.69 0.30 0.53; Si -0.95 -2.08 -0.34; Si -1.91 1.35 -0.03; H 2.74 -0.78 -0.42; Si 0.28 -1.03 -2.78; Si 1.16 1.74 -2.14; H 1.36 2.01 1.91; N -2.89 0.50 1.13; H -0.69 -0.49 3.19; N 1.53 2.89 -0.89; N 1.00 1.79 2.84; N 3.38 -1.56 -0.58; H 2.44 2.87 -0.44; N 1.58 -1.84 3.09; Si 0.24 -1.26 4.03", "rates": {"25 °C": {"log10_prefactor_per_s": 13.5, "log10_rate_once_there_per_s": -22.0, "log10_rate_at_1_bar_per_s": -36.7, "its_range_over_the_methods": [-38.3, -35.2], "free_energy_of_reaction_eV": 0.0}, "400 °C": {"log10_prefactor_per_s": 12.9, "log10_rate_once_there_per_s": -2.8, "log10_rate_at_1_bar_per_s": -12.6, "its_range_over_the_methods": [-13.3, -12.0], "free_energy_of_reaction_eV": 0.0}, "900 °C": {"log10_prefactor_per_s": 12.7, "log10_rate_once_there_per_s": 3.7, "log10_rate_at_1_bar_per_s": -4.4, "its_range_over_the_methods": [-4.8, -4.1], "free_energy_of_reaction_eV": 0.0}}}}, {"cell": 3, "atoms_M_and_X": [47, 109], "chosen_for": "a low top", "outcome": "The path has one saddle. The barrier counts from another minimum of the molecule's, which lies 0.41 eV under the path's start.", "over_the_free_gas_and_the_bare_film_eV": {"before the top": {"r²SCAN+rVV10": -0.1, "r²SCAN": 0.0, "rev-vdW-DF2": -0.11, "PBE0-D3(BJ)": -0.15}, "top": {"r²SCAN+rVV10": 1.8, "r²SCAN": 1.91, "rev-vdW-DF2": 1.83, "PBE0-D3(BJ)": 1.77}, "products": {"r²SCAN+rVV10": 0.0, "r²SCAN": 0.0, "rev-vdW-DF2": 0.0, "PBE0-D3(BJ)": 0.0}}, "barrier_eV": {"r²SCAN+rVV10": 1.9, "r²SCAN": 1.91, "rev-vdW-DF2": 1.95, "PBE0-D3(BJ)": 1.92}, "r²SCAN+rVV10": {"zero-point_energies_to_add_eV": {"before the top": 0.05, "top": 0.11, "products": 0.0}, "top's_imaginary_wavenumber_with_the_rest_of_the_film_held_per_cm": 1245, "bare_film": {"M's_neighbours_Å": "H 1.49, N 1.76, N 1.81, Si 2.30", "X's_neighbours_Å": "Si 1.49", "distances_Å": {"M–X": 1.49}, "Bader_charges": {"M": 2.19, "X": -0.65}, "gap_at_Γ_eV": {"r²SCAN+rVV10": 2.65, "PBE0-D3(BJ)": 4.08}}, "before the top": {"distances_Å": {"M–X": 1.49, "M–Y": 3.31, "Y–H": 0.75, "X–H": 2.82}, "Bader_charges": {"M": 2.37, "X": -0.65, "Y": 0.01, "H": -0.02}, "Y's_neighbours_Å": "H 0.75", "gap_at_Γ_eV": {"r²SCAN+rVV10": 2.66, "PBE0-D3(BJ)": 4.08}}, "top": {"distances_Å": {"M–X": 1.69, "M–Y": 1.71, "Y–H": 1.01, "X–H": 1.12}, "Bader_charges": {"M": 2.39, "X": -0.48, "Y": -0.35, "H": 0.09}, "other_bonds_changed": {"made": {"Si(M)–H(H)": 1}}, "gap_at_Γ_eV": {"r²SCAN+rVV10": 2.67, "PBE0-D3(BJ)": 4.1}}, "products": {"distances_Å": {"M–Y": 1.49}, "Bader_charges": {"M": 2.27, "Y": -0.65}, "Y's_neighbours_Å": "Si 1.49", "gap_at_Γ_eV": {"r²SCAN+rVV10": 2.65, "PBE0-D3(BJ)": 4.08}}, "atoms_about_M_at_the_top_Å": "Si(M) 0.00 0.00 0.00; H(H) -0.55 -1.40 0.64; H(X) -0.99 -0.56 1.24; H(Y) 0.00 -1.71 -0.15; N 1.17 0.43 1.26; N -1.51 0.50 -0.83; Si 1.22 -0.21 -2.02; Si -1.77 -0.43 -2.27; N -0.17 -0.98 -2.81; Si 0.61 0.93 2.86; Si -3.05 0.92 -0.08; H -0.61 0.16 3.17; N 2.32 -1.49 -1.76; H -2.46 -2.73 2.56", "rates": {"25 °C": {"log10_prefactor_per_s": 10.2, "log10_rate_once_there_per_s": -21.9, "log10_rate_at_1_bar_per_s": -24.7, "its_range_over_the_methods": [-26.6, -24.3], "free_energy_of_reaction_eV": 0.0}, "400 °C": {"log10_prefactor_per_s": 10.1, "log10_rate_once_there_per_s": -4.2, "log10_rate_at_1_bar_per_s": -7.3, "its_range_over_the_methods": [-8.2, -7.1], "free_energy_of_reaction_eV": 0.0}, "900 °C": {"log10_prefactor_per_s": 9.9, "log10_rate_once_there_per_s": 1.7, "log10_rate_at_1_bar_per_s": -1.4, "its_range_over_the_methods": [-1.9, -1.3], "free_energy_of_reaction_eV": 0.0}}}}], "run_times": ["r²SCAN+rVV10 relaxation of the film alone, in VASP, 3 runs (124 atoms): 217 to 286 s each on 16 vCPUs (AMD EPYC, Intel Xeon).", "a search for the reaction's paths with the learned potential PET-MAD and D3(BJ), 3 runs (126 atoms): 2,944 to 4,926 s each on 8 vCPUs (AMD EPYC, Intel Xeon).", "r²SCAN+rVV10 search for the saddle and its two sides, in VASP, with the learned potential PET-MAD choosing the steps, 6 runs (126 atoms): 1,318 to 1,955 s each on 16 vCPUs (AMD EPYC, Intel Xeon).", "r²SCAN+rVV10 relaxation of the products, in VASP, with the learned potential PET-MAD choosing the steps, 12 runs (124 atoms): 123 to 506 s each on 16 vCPUs (AMD EPYC, Intel Xeon).", "single points in r²SCAN+rVV10, then rev-vdW-DF2, then r²SCAN, then PBE0-D3(BJ), in VASP, 22 runs (2 to 126 atoms): 162 to 1,608 s each on 16 vCPUs (AMD EPYC, Intel Xeon).", "r²SCAN+rVV10 vibrations of the reacting atoms, by finite differences, in VASP, 24 runs (124 to 126 atoms): 460 to 1,601 s each on 16 vCPUs (AMD EPYC, Intel Xeon).", "r²SCAN+rVV10 single points with no spin, opposed spins and as a triplet, in VASP, 12 runs (124 to 126 atoms): 359 to 536 s each on 16 vCPUs (AMD EPYC, Intel Xeon).", "r²SCAN+rVV10 relaxation of the film once the gas is taken out, in VASP, with the learned potential PET-MAD choosing the steps, 6 runs (124 atoms): 152 to 288 s each on 16 vCPUs (AMD EPYC, Intel Xeon).", "r²SCAN+rVV10 relaxation and vibrations of the free gas, in VASP (2 atoms): 198 s on 16 vCPUs (AMD EPYC)."]}